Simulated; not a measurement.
{"formula": "C13H11CdCl2NO5", "space_group": "P2_1", "property": "electric field gradients and quadrupole couplings", "method": {"name": "r²SCAN+rVV10", "program": "dft", "known_error": "In our tests on 74 crystals, 83 quadrupole couplings of various elements lay typically 10% from the measured ones, and within 25% four times in five, though small ones can be far off."}, "notes": ["The gradients are for atoms at rest. Vzz is the tensor's principal value of largest size. A coupling is the size of eQVzz/h, for the isotope's tabulated quadrupole moment Q (Stone, IAEA, INDC(NDS)-0833, 2021). A site's number counts its element's sites in the structure's order.", "Our tests had no ²H, and no ¹⁴N in a molecule. Where water or a CH₃, NH₃ or NH₄ group turns, a measured coupling is an average, and can be far smaller.", "The remaining notes are on the crystal's structure and ground state.", "The gap in r²SCAN+rVV10 is typically 20 to 30% too narrow, by our tests."], "caution": "Some of these results are doubtful; see the notes after them.", "values": {"sites": {"N": {"Vzz_1e21_V_per_m2": 1.82, "asymmetry": 0.64, "isotope": "14N", "quadrupole_coupling_size_MHz": 0.9, "highest_NQR_line_MHz": 0.819}, "H1": {"Vzz_1e21_V_per_m2": 2.71, "asymmetry": 0.06, "isotope": "2H", "quadrupole_coupling_size_MHz": 0.187, "highest_NQR_line_MHz": 0.144}, "H2": {"Vzz_1e21_V_per_m2": 2.76, "asymmetry": 0.08, "isotope": "2H", "quadrupole_coupling_size_MHz": 0.19, "highest_NQR_line_MHz": 0.147}, "H3": {"Vzz_1e21_V_per_m2": 2.92, "asymmetry": 0.14, "isotope": "2H", "quadrupole_coupling_size_MHz": 0.202, "highest_NQR_line_MHz": 0.159}, "H4": {"Vzz_1e21_V_per_m2": 2.83, "asymmetry": 0.06, "isotope": "2H", "quadrupole_coupling_size_MHz": 0.196, "highest_NQR_line_MHz": 0.15}, "H5": {"Vzz_1e21_V_per_m2": 2.03, "asymmetry": 0.13, "isotope": "2H", "quadrupole_coupling_size_MHz": 0.14, "highest_NQR_line_MHz": 0.11}, "H6": {"Vzz_1e21_V_per_m2": 2.89, "asymmetry": 0.05, "isotope": "2H", "quadrupole_coupling_size_MHz": 0.199, "highest_NQR_line_MHz": 0.152}, "H7": {"Vzz_1e21_V_per_m2": 2.8, "asymmetry": 0.06, "isotope": "2H", "quadrupole_coupling_size_MHz": 0.194, "highest_NQR_line_MHz": 0.148}, "H8": {"Vzz_1e21_V_per_m2": 2.91, "asymmetry": 0.04, "isotope": "2H", "quadrupole_coupling_size_MHz": 0.201, "highest_NQR_line_MHz": 0.153}, "H9": {"Vzz_1e21_V_per_m2": 3.66, "asymmetry": 0.12, "isotope": "2H", "quadrupole_coupling_size_MHz": 0.253, "highest_NQR_line_MHz": 0.198}, "H10": {"Vzz_1e21_V_per_m2": 3.5, "asymmetry": 0.13, "isotope": "2H", "quadrupole_coupling_size_MHz": 0.242, "highest_NQR_line_MHz": 0.19}, "H11": {"Vzz_1e21_V_per_m2": 2.83, "asymmetry": 0.07, "isotope": "2H", "quadrupole_coupling_size_MHz": 0.196, "highest_NQR_line_MHz": 0.15}, "Cd": {"Vzz_1e21_V_per_m2": -2.68, "asymmetry": 0.44}, "C1": {"Vzz_1e21_V_per_m2": 3.52, "asymmetry": 0.8}, "C2": {"Vzz_1e21_V_per_m2": -3.71, "asymmetry": 0.71}, "C3": {"Vzz_1e21_V_per_m2": -3.57, "asymmetry": 0.84}, "C4": {"Vzz_1e21_V_per_m2": 2.98, "asymmetry": 0.19}, "C5": {"Vzz_1e21_V_per_m2": 2.41, "asymmetry": 0.54}, "C6": {"Vzz_1e21_V_per_m2": 3.01, "asymmetry": 0.12}, "C7": {"Vzz_1e21_V_per_m2": 2.86, "asymmetry": 0.19}, "C8": {"Vzz_1e21_V_per_m2": 3.85, "asymmetry": 0.17}, "C9": {"Vzz_1e21_V_per_m2": 3.38, "asymmetry": 0.07}, "C10": {"Vzz_1e21_V_per_m2": 2.31, "asymmetry": 0.37}, "C11": {"Vzz_1e21_V_per_m2": 3.75, "asymmetry": 0.32}, "C12": {"Vzz_1e21_V_per_m2": 2.33, "asymmetry": 0.49}, "C13": {"Vzz_1e21_V_per_m2": 3.06, "asymmetry": 0.18}, "O1": {"Vzz_1e21_V_per_m2": -14.9, "asymmetry": 0.07, "isotope": "17O", "quadrupole_coupling_size_MHz": 9.23, "highest_NQR_line_MHz": 2.77}, "O2": {"Vzz_1e21_V_per_m2": 12.1, "asymmetry": 0.2, "isotope": "17O", "quadrupole_coupling_size_MHz": 7.49, "highest_NQR_line_MHz": 2.23}, "O3": {"Vzz_1e21_V_per_m2": -13.5, "asymmetry": 0.79, "isotope": "17O", "quadrupole_coupling_size_MHz": 8.35, "highest_NQR_line_MHz": 2.28}, "O4": {"Vzz_1e21_V_per_m2": -11.4, "asymmetry": 0.68, "isotope": "17O", "quadrupole_coupling_size_MHz": 7.09, "highest_NQR_line_MHz": 1.98}, "O5": {"Vzz_1e21_V_per_m2": -11.6, "asymmetry": 0.7, "isotope": "17O", "quadrupole_coupling_size_MHz": 7.18, "highest_NQR_line_MHz": 1.99}, "Cl1": {"Vzz_1e21_V_per_m2": -7.92, "asymmetry": 0.29, "Vzz_axis": "along c", "isotope": "35Cl", "quadrupole_coupling_size_MHz": 15.7, "highest_NQR_line_MHz": 7.94}, "Cl2": {"Vzz_1e21_V_per_m2": -5.0, "asymmetry": 0.42, "Vzz_axis": "at 13° to the line to its nearest atom, an H", "isotope": "35Cl", "quadrupole_coupling_size_MHz": 9.88, "highest_NQR_line_MHz": 5.08}}}, "structure": {"cell": {"a": 7.793, "b": 6.932, "c": 13.344, "beta": 103.75}, "sites": [["N", "2a", 0.0196, 0.0109, 0.3473], ["H", "2a", 0.0558, 0.29, 0.3005], ["H", "2a", 0.0222, 0.2329, 0.6082], ["H", "2a", 0.1354, 0.0152, 0.4036], ["H", "2a", 0.0897, 0.9139, 0.125], ["H", "2a", 0.2195, 0.4414, 0.1104], ["H", "2a", 0.2374, 0.7924, 0.8268], ["H", "2a", 0.3188, 0.2126, 0.7304], ["H", "2a", 0.3365, 0.0906, 0.8855], ["H", "2a", 0.3971, 0.3299, 0.2487], ["H", "2a", 0.3714, 0.5524, 0.2476], ["H", "2a", 0.3709, 0.5871, 0.9912], ["Cd", "2a", 0.4909, 0.6944, 0.4961], ["C", "2a", 0.0252, 0.0044, 0.9178], ["C", "2a", 0.0323, 0.6672, 0.7117], ["C", "2a", 0.0782, 0.3506, 0.6587], ["C", "2a", 0.1931, 0.6649, 0.7816], ["C", "2a", 0.196, 0.0008, -0.0031], ["C", "2a", 0.2079, 0.9512, 0.0998], ["C", "2a", 0.241, 0.3428, 0.7271], ["C", "2a", 0.3015, 0.5022, 0.7895], ["C", "2a", 0.3478, 0.0523, 0.9653], ["C", "2a", 0.3713, 0.9552, 0.17], ["C", "2a", 0.3851, 0.9392, 0.2842], ["C", "2a", 0.4756, 0.5024, 0.8628], ["C", "2a", 0.4891, 0.552, 0.9656], ["O", "2a", 0.0158, 0.0562, 0.8292], ["O", "2a", 0.1126, 0.4443, 0.0488], ["O", "2a", 0.3856, 0.4429, 0.2039], ["O", "2a", 0.3781, 0.7758, 0.3239], ["O", "2a", 0.403, 0.0984, 0.3313], ["Cl", "2a", 0.2487, 0.4369, 0.4672], ["Cl", "2a", 0.2951, 0.9455, 0.5621]], "relaxed_in": "r²SCAN+rVV10", "starting_structure": "a measured one from the Crystallography Open Database"}, "ground_state": {"method": "r²SCAN+rVV10", "program": "dft", "energy_above_hull_meV_per_atom": 168, "magnetic_order": "none"}, "notes_on_the_results": {"notes": ["By Löwdin's projections, Cl1's p orbital along the axis of Vzz holds 1.96 electrons, and the two across it 1.86 each on average; Cl2's p orbital along the axis of Vzz holds 1.92 electrons, and the two across it 1.88 each on average. These counts move charge from anions to cations, so they compare only between sites with like neighbours, and to about 0.03 electron. In our tests an imbalance of under 0.2 electron followed the gradient poorly.", "Where the asymmetry is near 1, Vzz's sign and axis say little.", "The remaining notes are on the crystal's structure and ground state.", "Its volume ends 7% smaller than in the measured structure from which it began. The calculation leaves out thermal and zero-point expansion."]}, "run_times": {"this_property": ["r²SCAN+rVV10 single point with electric field gradients (66 atoms, 60 k-points): 38 s on 16 vCPUs (AMD EPYC).", "r²SCAN+rVV10 single point (66 atoms, 60 k-points): 80 s on 16 vCPUs (AMD EPYC).", "Together these used 31 vCPU-minutes."]}}